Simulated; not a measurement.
{"formula": "Ba4AuGa", "space_group": "P4/mmm", "property": "orbital make-up of the electronic states", "method": {"name": "r²SCAN+rVV10, with Löwdin's projections of the states", "program": "our DFT code", "known_error": "In our tests on 61 crystals, our DFT code and VASP agreed within 0.05 eV on a centre and 1 point on a share nine times in ten, but another choice of orbitals often changes a share by 10 to 60% of itself, and typically moves a centre by 0.1 eV, or by 0.3 for an early metal's d and 0.7 for a metal's p."}, "notes": ["Our DFT code projects the states on free atoms' orbitals, made orthogonal by Löwdin's method, and our own script averages over energy, so counts and shares are approximate.", "A shell's centre is the mean energy of the middle 80% of its filled states, over all its element's atoms, and its marks are the means around their 10% and 90% points. Its count includes its share of the bonds, so a formally empty shell has one too.", "Energies are from the Fermi level, and states are counted down to −12 eV, or −17 for Ba 5p, Ga 4s and Ga 4p. A shell may have gaps between its marks, so its centre is a mean and needn't be a level. Weight in a distant band can pull a mark far out, and the centre too.", "Densities of states are of both spins, and are converged to about 5%, except beside narrow peaks and in dips. Those at the Fermi level are averaged over about 0.1 eV, so beside a steep edge they take in its tail.", "The rest of the states lies in shells that aren't named, such as most elements' outer s, or in no orbital, as between the atoms. Most metals' empty p shells aren't projected on, so their neighbours' counts and shares take in part of that weight.", "The empty d shell of Ba is projected on for the shares, and not for the counts.", "The d shell of Ba is wide enough to take in part of the neighbours' states, so its weight at the Fermi level can be too high.", "These states are calculated without spin–orbit coupling, which would split Au 5d and Ba 5p.", "The remaining notes are on the crystal's structure and ground state.", "r²SCAN+rVV10 can give a metal moments that are too large, or that the real one lacks, and can choose the wrong order."], "structure": {"cell": {"a": 4.055, "c": 15.345}, "sites": [["Ba", "2g", 0, 0, 0.375], ["Ba", "2h", 0.5, 0.5, 0.1213], ["Au", "1a", 0, 0, 0], ["Ga", "1d", 0.5, 0.5, 0.5]], "relaxed_in": "r²SCAN+rVV10", "starting_structure": "a calculated one from the Alexandria database"}, "values": {"filled_shells": {"Ba 5p": {"electrons_per_atom": 6.0, "centre_eV": -14.28, "lower_mark_eV": -14.7, "upper_mark_eV": -13.9}, "Au 5d": {"electrons_per_atom": 9.8, "centre_eV": -4.46, "lower_mark_eV": -4.7, "upper_mark_eV": -4.2}, "Ga 4s": {"electrons_per_atom": 1.7, "centre_eV": -5.56, "lower_mark_eV": -6.1, "upper_mark_eV": -4.0}, "Ga 4p": {"electrons_per_atom": 2.9, "centre_eV": -0.99, "lower_mark_eV": -4.6, "upper_mark_eV": -0.2}}, "states_at_the_fermi_level_per_eV_per_atom": 0.73, "mean_states_per_eV_per_atom_in_ranges_from_the_fermi_level": {"−1.5 to 0 eV": 0.81, "−0.3 to 0 eV": 0.96, "0 to 0.3 eV": 0.7, "0 to 1.5 eV": 1.06}, "shares_at_the_fermi_level_percent": {"Ba 5d": 62, "Ga 4p": 17, "Au 5d": 1, "Ga 4s": 1, "the rest": 19}, "states_at_the_fermi_level_per_eV_per_atom_of_its_element": {"Ba 5d": 0.68, "Au 5d": 0.051, "Ga 4s": 0.039, "Ga 4p": 0.73}}, "ground_state": {"method": "r²SCAN+rVV10", "program": "our DFT code", "energy_above_hull_meV_per_atom": 15, "magnetic_order": "ferromagnetic"}, "notes_on_the_results": {"notes": ["Within 1.5 eV of the Fermi level the density of states, per eV and atom and averaged over about 0.1 eV, is highest (1.53) at +1.45 eV. Within 1.5 eV of the Fermi level it is lowest (0.48) at the lower end of that range."]}, "run_times": {"this_property": ["Our DFT code, r²SCAN+rVV10 single point with density of states, 6 runs (6 atoms, 1,280-point k-mesh for the density of states, spin-polarised): from 41 s (243 k-points) to 1.9 min (676 k-points) on 16 vCPUs (AMD EPYC), summing to 8.3 min.", "Of these, the runs added for the analysis of the shells (methods run: r²SCAN+rVV10) used 69 vCPU-minutes.", "Of these, the runs added for the analysis of the Fermi level (methods run: r²SCAN+rVV10) used 64 vCPU-minutes.", "A calculation may also rest on runs that weren't added for it."]}}